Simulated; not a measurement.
{"formula": "WMoTe3Se", "space_group": "P3m1", "property": "orbital make-up of the electronic states", "method": {"name": "r²SCAN+rVV10, with Löwdin's projections of the states", "program": "our DFT code", "known_error": "In our tests on 61 crystals, our DFT code and VASP agreed within 0.05 eV on a centre and 1 point on a share nine times in ten, but another choice of orbitals often changes a share by 10 to 60% of itself, and typically moves a centre by 0.1 eV, or by 0.3 for an early metal's d and 0.7 for a metal's p."}, "notes": ["Our DFT code projects the states on free atoms' orbitals, made orthogonal by Löwdin's method, and our own script averages over energy, so counts and shares are approximate.", "A shell's centre is the mean energy of the middle 80% of its filled states, over all its element's atoms, and its marks are the means around their 10% and 90% points. Its count includes its share of the bonds, so a formally empty shell has one too.", "Energies are from the valence-band top, and states are counted down to −17 eV. A shell may have gaps between its marks, so its centre is a mean and needn't be a level. Weight in a distant band can pull a mark far out, and the centre too.", "The shares of the highest filled and the lowest empty state are means over any states that are degenerate with them. Those within 0.3 eV can differ, since a flatter band nearby can outweigh that state.", "The rest of the states lies in shells that aren't named, such as most elements' outer s, or in no orbital, as between the atoms. Most metals' empty p shells aren't projected on, so their neighbours' counts and shares take in part of that weight.", "These states are calculated without spin–orbit coupling, which would split Se 4p, Te 5p and W 5d, and could mix or swap the make-up of the band edges.", "The remaining notes are on the crystal's structure and ground state.", "With spin–orbit coupling a gap in r²SCAN+rVV10 is usually too narrow, so it needn't be nearer the real one than the gap without."], "caution": "The crystal's structure or ground state is in some doubt; see the notes after the results.", "structure": {"cell": {"a": 3.478, "c": 27.858}, "sites": [["W", "1a", 0, 0, 0], ["W", "1b", "1/3", "2/3", 0.2573], ["Mo", "1a", 0, 0, 0.5001], ["Mo", "1b", "1/3", "2/3", 0.7429], ["Te", "1a", 0, 0, 0.1918], ["Te", "1a", 0, 0, 0.3227], ["Te", "1a", 0, 0, 0.6777], ["Te", "1a", 0, 0, 0.8082], ["Te", "1b", "1/3", "2/3", 0.0655], ["Te", "1b", "1/3", "2/3", 0.9345], ["Se", "1b", "1/3", "2/3", 0.4425], ["Se", "1b", "1/3", "2/3", 0.5577]], "relaxed_in": "r²SCAN+rVV10", "starting_structure": "a calculated one from the Alexandria database"}, "values": {"filled_shells": {"W 5d": {"electrons_per_atom": 5.2, "centre_eV": -2.47, "lower_mark_eV": -6.7, "upper_mark_eV": -0.6}, "Mo 4d": {"electrons_per_atom": 5.3, "centre_eV": -2.82, "lower_mark_eV": -6.7, "upper_mark_eV": -0.9}, "Te 5s": {"electrons_per_atom": 1.8, "centre_eV": -11.42, "lower_mark_eV": -12.8, "upper_mark_eV": -6.5}, "Te 5p": {"electrons_per_atom": 4.1, "centre_eV": -3.27, "lower_mark_eV": -5.7, "upper_mark_eV": -1.0}, "Se 4p": {"electrons_per_atom": 4.2, "centre_eV": -3.84, "lower_mark_eV": -5.8, "upper_mark_eV": -1.9}}, "shares_within_0.3_eV_of_the_valence_band_top_percent": {"W 5d": 57, "Te 5p": 19, "Mo 4d": 16, "Se 4p": 2, "Te 5s": 1, "the rest": 5}, "shares_within_0.3_eV_of_the_conduction_band_bottom_percent": {"Mo 4d": 84, "Se 4p": 10, "the rest": 5}, "shares_of_the_highest_filled_state_percent": {"W 5d": 76, "Te 5p": 16, "Mo 4d": 5, "the rest": 3}, "shares_of_the_lowest_empty_state_percent": {"Mo 4d": 85, "Se 4p": 9, "the rest": 7}}, "ground_state": {"method": "r²SCAN+rVV10", "program": "our DFT code", "energy_above_hull_meV_per_atom": 51, "magnetic_order": "none"}, "notes_on_the_results": {"notes": ["The remaining notes are on the crystal's structure and ground state.", "In r²SCAN+rVV10, a gap as narrow as this crystal's is often half the real one, or less."]}, "run_times": {"this_property": ["Our DFT code, r²SCAN+rVV10 single point with density of states (12 atoms, 300 k-points, 972-point k-mesh for the density of states): 51 s on 16 vCPUs (AMD EPYC)."]}}